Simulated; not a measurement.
{"formula": "ZrNi2", "space_group": "Fd-3m", "property": "pair of antisites", "of": {"defect": "Ni and Zr on each other's sites", "charge": 0}, "method": {"name": "r²SCAN supercell, relaxed in a fixed cell", "program": "dft", "known_error": "It wasn't checked against measurement; in our tests larger cells changed it by up to 0.52 eV, and may change it by more where the two atoms aren't neighbours or leave their sites."}, "notes": ["Two nearby atoms of unlike elements, from among Ni and Zr, were exchanged in a supercell of 48 atoms that repeats every 9.8 Å, and all atoms were relaxed in the fixed cell.", "The remaining notes are on the crystal's structure and ground state.", "A real form can lie above another if it is made at high pressure or temperature. DFT can also misrank two forms, as r²SCAN puts rutile above anatase, and hcp Co above bcc."], "values": {"energy_to_exchange_two_nearby_atoms_eV": -0.23}, "structure": {"origin_choice": 2, "cell": {"a": 6.913}, "sites": [["Zr", "8a", 0.125, 0.125, 0.125], ["Ni", "16d", 0.5, 0.5, 0.5]], "relaxed_in": "r²SCAN", "starting_structure": "a calculated one from the Materials Project"}, "ground_state": {"method": "r²SCAN", "program": "dft", "energy_above_hull_meV_per_atom": 56, "magnetic_order": "none"}, "notes_on_the_results": {"notes": ["The pair is Ni–Zr (2.87 Å), whose exchange takes −0.23 eV. Since that is below zero, the crystal is lower with some atoms exchanged than in this order.", "The mean distance to the atoms that were nearest to each site goes from 2.44 to 2.51 Å with Zr on Ni's site (6 Ni) and from 2.90 to 2.85 Å with Ni on Zr's site (5 Zr and 11 Ni, which end at 2.55 to 3.06 Å). Those atoms are each site's nearest before the swap, and needn't be so afterwards. The distances that shorten by 0.4 Å or more, to under 3.6 Å, are 2 Ni–Zr from 2.99 to 2.56 Å.", "The final run's finer k-points lowered the swap's energy by 0.08 eV, which is included. One Ni lies 5.5 Å away, about as far as the supercell reaches, yet its bond to one Zr, which is 4.5 Å from the defect, goes from 2.85 to 2.68 Å. So the distortion may be that of the defect and its copies together, and a lone one's may differ. A learned potential (PET-OMat) gave DFT its first guess, and found no other low minimum by pushing the atoms around this pair, leaving aside any in which it goes back.", "The remaining notes are on the crystal's structure and ground state.", "Another structure of this formula, one from Alexandria in space group Cmcm, lies 40 meV per atom below the crystal."]}, "run_times": {"this_property": ["The learned potential PET-OMat, relaxations of a supercell with an antisite pair (48 atoms, 1 defect position): 29 s on 16 vCPUs (Intel Xeon).", "r²SCAN relaxation in a fixed cell, 2 runs (48 atoms, 3×3×3 k-mesh, 5 steps): 78 to 97 s each on 16 vCPUs (Intel Xeon).", "r²SCAN single point, 4 runs (48 atoms): from 54 s (3×3×3 k-mesh, spin-polarised) to 3.6 min (6×6×6 k-mesh) on 16 vCPUs, summing to 8.9 min.", "r²SCAN single point, 2 runs (6 atoms): 2 s (6×6×6 k-mesh) and 4 s (12×12×12 k-mesh) on 4 vCPUs (AMD EPYC).", "Together these used 3.3 vCPU-hours.", "Its runs, timed or not, include those on the perfect crystal."]}}